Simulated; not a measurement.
{"material": "amorphous SiO₂/largely crystalline HfO₂ with an oxide layer of W", "family": "dipole layers between amorphous silica and largely crystalline hafnia", "design": {"dopant": "W", "codopant": null, "share": 50}, "added_cations_1e14_per_cm2": {"W": 7.26}, "method": "Learned potentials made this structure. NEP89 quenched the two films, and PET-MAD relaxed them, and then, with every mass set to 25 u, melted the middle of the stack at 5000 K, held it at 3200 K for 4.5 ps, cooled it to 1400 K in 9 ps and then to 100 K, and relaxed it. r²SCAN at 500 eV (PAW, Γ point, dipole correction) then relaxed it for up to 12 steps, towards 0.12 eV/Å. Atoms tagged 0 stayed where the potentials put them, and those tagged 2 moved as one body. The undoped stacks' and crystalline oxides' values were calculated beforehand in the DFT code, with the same PAW files. A threshold shift is the vacuum step of a blank, which is the same stack with a layer of HfO₂, less this stack's.", "check_against_measurements": "This method missed its check: for six elements, differences between mean shifts were 0.32 V off, where 0.25 was allowed and predicting no change gives 0.44. That supports a large change's direction, and not its size. The other quantities are unchecked. No measured shift was compared for W.", "limits": "There is no silicon channel, gate metal or fixed charge, and the layer was put at the interface by hand. The potentials have no explicit long-range electrostatics. PET-MAD's energies favour large dipoles more than r²SCAN's do, so it probably exaggerates differences between layers. The slab's free faces can set its gap. The melt's height is fixed by an assumed volume for each oxide, which the added thickness mostly repeats.", "note": "This is one small glass. Its step scatters from glass to glass by 0.6 to 1.2 V, depending on the layer, so only the mean of many is a prediction. A state's shares are as the DFT code divides it among the atoms, and another division would give other shares.", "zero_of_the_shifts": "The blank only adds HfO₂ to HfO₂, which should shift nothing, yet its vacuum step lies 0.26 ± 0.05 V from that of the stack with no layer, for an unknown cause. So the zero of these shifts is unsure by about that much, and those from the blank were mostly more negative than the measured ones. This layer's mean shift is negative from the blank and positive from the stack with no layer, so the calculation doesn't show which way it moves a threshold.", "threshold_shift_of_all_cells_V": {"mean": -0.239, "standard_error": 0.08, "cells": 127, "mean_from_the_stack_with_no_layer": 0.022}, "r2SCAN": {"vacuum_step_hafnia_less_silica_eV": -1.468, "slab_gap_eV": 2.715, "highest_filled_state_shares": {"Si": 0.0, "O": 0.96, "Hf": 0.02, "W": 0.02}, "lowest_empty_state_shares": {"Si": 0.01, "O": 0.39, "Hf": 0.01, "W": 0.59}, "threshold_shift_V": -0.316, "largest_force_left_eV_per_angstrom": 0.172, "dopants": {"W": {"effective_coordination_number": 4.38, "oxygen_bond_angstrom": 1.833, "share_of_its_oxygens_on_Si": 0.25, "share_of_its_oxygens_on_Hf": 0.34}}, "Si_O_Si_bridges": 44, "oxygens_on_one_Si": 8, "O_O_bonds": 0}, "structure_from_the_learned_potentials": {"cell_angstrom": [10.5, 10.5, 31.0], "elements": "Si Si Si O O Si O Si O O O O O Si O Si O Si O O O Si O O Si O O O O O Si Si Si O Si Si O Si O O O O Si O Si O O O O O Si Si O O O Si Si O O O Si O O Si O O O O O O O O O O Hf O Hf Hf Hf O O Hf O O O O O O Hf Hf O Hf Hf O O Hf Hf O O Hf Hf Hf O O O Hf O Hf O Hf Hf O O O O O Hf O O Hf O O O O O O O O O O Hf O O O O O Hf O O Hf O O O Hf O O O O W O O W W O O W O W W O O O O O W O O W O O O O O O O O", "tags": "01111111100001010101110111110010001100111110011111000000000100001001011121112222112112211221212212122121211122121112112211112121121122212122222111111111111111111111111111111111", "positions_angstrom": [[6.223, 4.49, 6.647], [6.132, 4.387, 9.737], [8.477, 2.744, 10.495], [5.048, 3.582, 10.616], [9.128, 6.706, 12.995], [1.562, 5.356, 10.65], [0.972, 5.05, 9.199], [8.567, 2.628, 13.477], [0.451, 5.34, 11.834], [4.187, 0.811, 5.997], [7.568, 8.087, 6.098], [6.368, 3.982, 8.175], [7.666, 4.291, 5.899], [4.284, 6.283, 13.846], [9.73, 7.758, 7.58], [4.339, 0.804, 12.216], [4.166, 2.169, 8.191], [6.629, 9.584, 11.869], [9.373, 4.705, 7.834], [8.393, 2.112, 11.959], [5.709, 0.062, 12.762], [2.683, 8.941, 12.951], [4.89, 8.663, 6.452], [1.46, 8.784, 14.068], [8.831, 7.725, 11.777], [5.679, 5.92, 9.978], [7.942, 7.058, 10.6], [7.173, 0.103, 10.786], [3.679, 10.112, 8.29], [10.27, 10.38, 7.307], [7.549, 0.263, 9.263], [9.988, 9.17, 8.321], [6.169, 7.696, 6.907], [6.127, 0.39, 8.472], [6.443, 7.332, 10.041], [3.952, 3.794, 11.8], [9.416, 6.224, 5.55], [9.2, 7.764, 6.045], [9.96, 3.3, 10.246], [2.6, 4.175, 10.996], [3.682, 7.668, 13.161], [10.21, 8.169, 11.058], [1.204, 8.299, 10.408], [8.571, 9.499, 8.998], [10.389, 3.931, 8.846], [5.784, 8.407, 11.079], [8.257, 1.72, 9.247], [7.541, 4.049, 10.435], [2.03, 6.896, 10.426], [7.945, 8.885, 12.513], [9.216, 4.729, 6.204], [3.746, 9.859, 6.67], [6.428, 7.874, 8.531], [5.076, 3.48, 6.042], [2.205, 9.547, 6.13], [0.645, 10.102, 5.974], [0.906, 2.618, 6.304], [0.977, 9.071, 8.941], [0.717, 1.18, 5.502], [4.027, 2.357, 12.575], [3.995, 2.358, 6.571], [5.842, 6.102, 6.609], [2.51, 2.918, 6.178], [4.596, 0.791, 8.953], [4.342, 0.734, 10.564], [0.59, 2.769, 7.924], [10.373, 3.712, 5.628], [2.061, 9.137, 11.47], [10.183, 8.895, 5.279], [3.847, 6.174, 15.367], [3.292, 10.429, 13.103], [4.033, 4.995, 12.879], [9.823, 4.727, 23.899], [6.354, 0.664, 20.157], [7.901, 4.984, 19.983], [2.928, 3.763, 20.073], [1.074, 0.592, 24.192], [6.323, 8.5, 25.289], [2.819, 3.254, 25.291], [6.323, 9.974, 23.9], [8.042, 6.115, 22.013], [9.815, 2.36, 21.755], [6.322, 2.002, 23.706], [3.242, 2.181, 17.302], [4.781, 8.629, 21.486], [4.571, 1.957, 25.664], [1.073, 1.962, 25.664], [4.492, 0.899, 22.02], [6.37, 2.287, 21.506], [9.822, 3.256, 25.292], [2.824, 9.977, 23.906], [9.832, 7.416, 21.534], [6.32, 3.253, 25.291], [6.27, 6.247, 20.0], [1.073, 7.21, 25.665], [9.826, 8.505, 25.293], [4.498, 10.243, 20.342], [2.823, 2.005, 23.706], [10.002, 7.989, 16.843], [4.572, 0.59, 24.191], [4.57, 5.839, 24.185], [8.198, 10.171, 20.073], [6.326, 7.251, 23.702], [4.606, 6.102, 22.063], [8.068, 1.958, 25.662], [1.027, 10.127, 20.458], [8.68, 0.56, 18.108], [2.842, 2.421, 21.582], [8.074, 7.208, 25.658], [1.072, 5.844, 24.188], [6.357, 7.36, 21.654], [1.069, 4.404, 25.718], [8.193, 3.467, 21.485], [2.713, 9.087, 20.136], [4.628, 3.401, 21.84], [4.571, 4.399, 25.712], [1.276, 5.018, 20.1], [9.832, 5.815, 20.234], [9.829, 2.007, 23.708], [2.823, 8.503, 25.291], [0.974, 3.466, 21.64], [4.097, 5.254, 18.088], [9.05, 5.325, 15.083], [1.109, 0.904, 22.042], [8.071, 4.4, 25.714], [1.153, 5.822, 14.369], [9.825, 9.977, 23.904], [7.9, 8.644, 21.427], [8.565, 3.378, 18.736], [6.322, 4.724, 23.899], [2.801, 7.593, 21.62], [8.116, 0.896, 22.037], [4.574, 7.206, 25.658], [2.821, 7.254, 23.704], [9.833, 7.256, 23.705], [2.241, 4.182, 16.206], [8.071, 5.839, 24.187], [1.008, 8.646, 21.918], [2.82, 4.727, 23.903], [8.072, 0.589, 24.191], [4.575, 9.647, 25.716], [8.071, 9.649, 25.717], [1.075, 9.653, 25.721], [4.572, 4.914, 20.246], [9.771, 2.164, 16.555], [7.446, 3.777, 13.825], [2.908, 1.096, 19.96], [2.911, 6.294, 20.183], [8.304, 0.687, 16.158], [6.449, 4.503, 16.252], [9.935, 8.958, 20.025], [10.254, 5.293, 13.584], [9.838, 2.209, 18.344], [10.273, 10.191, 15.756], [4.37, 10.294, 18.289], [2.823, 0.678, 17.916], [1.957, 7.478, 16.474], [7.159, 5.316, 14.963], [2.752, 5.622, 16.945], [10.014, 3.432, 13.551], [8.283, 6.222, 18.223], [8.555, 1.299, 14.363], [7.3, 7.014, 15.935], [0.647, 3.239, 18.957], [8.261, 7.746, 17.305], [7.518, 8.751, 18.631], [6.226, 3.688, 19.969], [1.05, 8.942, 15.864], [1.398, 5.696, 18.202], [7.806, 9.47, 16.14], [5.953, 6.222, 13.854], [2.37, 10.101, 16.39], [1.116, 6.17, 22.002], [9.779, 1.157, 20.13], [6.843, 1.524, 16.385], [0.999, 0.526, 18.423]]}, "structure_after_r2SCAN": {"cell_angstrom": [10.5, 10.5, 31.0], "elements": "Si Si Si O O Si O Si O O O O O Si O Si O Si O O O Si O O Si O O O O O Si Si Si O Si Si O Si O O O O Si O Si O O O O O Si Si O O O Si Si O O O Si O O Si O O O O O O O O O O Hf O Hf Hf Hf O O Hf O O O O O O Hf Hf O Hf Hf O O Hf Hf O O Hf Hf Hf O O O Hf O Hf O Hf Hf O O O O O Hf O O Hf O O O O O O O O O O Hf O O O O O Hf O O Hf O O O Hf O O O O W O O W W O O W O W W O O O O O W O O W O O O O O O O O", "tags": "01111111100001010101110111110010001100111110011111000000000100001001011121112222112112211221212212122121211122121112112211112121121122212122222111111111111111111111111111111111", "positions_angstrom": [[6.223, 4.49, 6.647], [6.04, 4.373, 9.725], [8.45, 2.672, 10.511], [4.695, 3.777, 10.389], [9.119, 6.81, 13.137], [1.437, 5.41, 10.707], [1.065, 4.957, 9.22], [8.864, 2.82, 13.418], [0.128, 5.518, 11.671], [4.187, 0.811, 5.997], [7.568, 8.087, 6.098], [6.368, 3.982, 8.175], [7.666, 4.291, 5.899], [4.582, 6.513, 13.674], [9.73, 7.758, 7.58], [4.433, 0.952, 12.201], [4.166, 2.169, 8.191], [6.688, 9.67, 11.864], [9.373, 4.705, 7.834], [8.624, 2.09, 12.002], [5.771, 0.161, 12.754], [2.816, 9.084, 12.843], [4.89, 8.663, 6.452], [1.596, 8.936, 13.959], [8.895, 7.802, 11.863], [5.845, 5.942, 10.034], [8.061, 7.14, 10.632], [7.212, 0.21, 10.781], [3.679, 10.112, 8.29], [10.27, 10.38, 7.307], [7.563, 0.274, 9.239], [9.988, 9.17, 8.321], [6.169, 7.696, 6.907], [6.127, 0.39, 8.472], [6.559, 7.373, 10.054], [3.923, 3.954, 11.81], [9.416, 6.224, 5.55], [9.2, 7.764, 6.045], [9.842, 3.417, 10.235], [2.401, 4.318, 11.398], [3.867, 7.858, 13.033], [10.278, 8.327, 11.2], [1.22, 8.367, 10.433], [8.571, 9.499, 8.998], [10.389, 3.931, 8.846], [5.884, 8.484, 11.047], [8.34, 1.693, 9.208], [7.267, 3.756, 10.569], [1.959, 6.923, 10.457], [7.997, 8.995, 12.531], [9.216, 4.729, 6.204], [3.746, 9.859, 6.67], [6.428, 7.874, 8.531], [5.076, 3.48, 6.042], [2.205, 9.547, 6.13], [0.645, 10.102, 5.974], [0.906, 2.618, 6.304], [0.977, 9.071, 8.941], [0.717, 1.18, 5.502], [4.179, 2.517, 12.553], [3.995, 2.358, 6.571], [5.842, 6.102, 6.609], [2.51, 2.918, 6.178], [4.596, 0.791, 8.953], [4.397, 0.821, 10.561], [0.59, 2.769, 7.924], [10.373, 3.712, 5.628], [2.203, 9.225, 11.359], [10.183, 8.895, 5.279], [4.244, 6.436, 15.222], [3.34, 10.597, 13.036], [4.339, 5.182, 12.773], [10.358, 5.097, 23.766], [6.88, 0.97, 20.029], [8.439, 5.29, 19.946], [3.444, 4.092, 19.953], [1.609, 0.962, 24.059], [6.858, 8.87, 25.156], [3.354, 3.624, 25.159], [6.858, 10.344, 23.767], [8.575, 6.461, 21.885], [10.244, 2.732, 21.616], [6.857, 2.372, 23.574], [3.786, 2.373, 16.987], [5.329, 8.979, 21.307], [5.106, 2.327, 25.532], [1.608, 2.332, 25.532], [4.996, 1.243, 21.863], [6.852, 2.624, 21.375], [10.357, 3.626, 25.159], [3.359, 10.347, 23.773], [10.371, 7.75, 21.41], [6.854, 3.622, 25.158], [6.801, 6.549, 19.902], [1.608, 7.58, 25.532], [10.361, 8.875, 25.16], [5.025, 10.585, 20.172], [3.358, 2.374, 23.573], [10.396, 8.209, 16.722], [5.107, 0.96, 24.058], [5.105, 6.208, 24.052], [8.737, 10.493, 20.005], [6.861, 7.62, 23.57], [5.13, 6.463, 21.935], [8.603, 2.327, 25.53], [1.556, 10.446, 20.379], [9.203, 0.803, 18.092], [3.337, 2.737, 21.43], [8.608, 7.577, 25.525], [1.607, 6.213, 24.056], [6.884, 7.704, 21.523], [1.604, 4.774, 25.585], [8.602, 3.838, 21.563], [3.242, 9.421, 20.004], [5.139, 3.745, 21.696], [5.106, 4.768, 25.58], [1.802, 5.356, 19.931], [10.355, 6.142, 20.12], [10.364, 2.376, 23.575], [3.358, 8.872, 25.158], [1.426, 3.772, 21.394], [4.579, 5.571, 17.953], [9.416, 5.485, 15.141], [1.702, 1.248, 21.935], [8.606, 4.77, 25.581], [1.459, 5.927, 14.023], [10.36, 10.347, 23.772], [8.444, 8.974, 21.352], [9.307, 3.554, 19.052], [6.857, 5.094, 23.766], [3.354, 7.924, 21.48], [8.645, 1.231, 21.891], [5.109, 7.575, 25.525], [3.356, 7.624, 23.572], [10.368, 7.626, 23.573], [2.647, 4.493, 16.136], [8.606, 6.209, 24.054], [1.553, 8.985, 21.812], [3.354, 5.096, 23.77], [8.607, 0.958, 24.059], [5.11, 10.017, 25.583], [8.606, 10.019, 25.584], [1.61, 10.022, 25.589], [5.097, 5.24, 20.101], [10.048, 2.526, 16.551], [7.91, 4.158, 13.562], [3.431, 1.43, 19.758], [3.444, 6.62, 20.053], [8.612, 0.965, 16.247], [6.64, 4.788, 15.849], [10.47, 9.267, 19.926], [10.427, 5.373, 13.56], [10.516, 2.449, 18.278], [10.663, 10.502, 15.749], [4.866, 10.57, 18.113], [3.326, 0.94, 17.72], [2.385, 7.757, 16.304], [7.503, 5.682, 14.726], [3.216, 5.935, 16.818], [10.375, 3.5, 13.513], [8.732, 6.418, 18.091], [8.698, 1.633, 14.473], [7.65, 7.263, 15.832], [1.329, 3.578, 18.581], [8.657, 7.972, 17.214], [8.029, 8.956, 18.596], [6.763, 3.993, 19.826], [1.374, 9.191, 15.768], [1.879, 6.114, 18.089], [8.194, 9.72, 16.14], [6.255, 6.555, 13.621], [2.752, 10.324, 16.276], [1.658, 6.509, 21.864], [10.405, 1.414, 20.083], [7.134, 1.692, 16.638], [1.48, 0.883, 18.28]]}, "run_times": ["melt and quench of 2 cells with the learned potential PET-MAD, 64 runs (176 atoms): 2,266 to 5,828 s each on 4 vCPUs (AMD EPYC, Intel Xeon).", "r²SCAN relaxation, 126 runs (176 atoms): 113 to 816 s each on 16 vCPUs (AMD EPYC, Intel Xeon).", "HSE06 single point, 4 runs (176 atoms): 574 to 992 s each on 16 vCPUs (AMD EPYC, Intel Xeon).", "r²SCAN relaxation (176 atoms): 554 s on 16 vCPUs (AMD EPYC)."]}